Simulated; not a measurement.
{"formula": "Cd3O2(SO4)", "space_group": "P-1", "property": "Bader charges", "method": {"name": "r²SCAN, with Bader's analysis of the density", "program": "our DFT code", "known_error": "In our tests on over 100 crystals, our DFT code's and VASP's mean charges of an element differed by 0.01 e in the median, and by about 0.3 e at most, in perchlorates, where our DFT code's match a calculation with all the electrons."}, "notes": ["Sites are numbered by element in the order of the structure's list, and are given only where an element's atoms differ by 0.05 e or more.", "A Bader charge is not an oxidation state: in a salt it's usually smaller, and in an alloy it also counts how the atoms share the space.", "Our own script averages the atoms' charges, and gives any maximum of the density on a bond between two like atoms of a non-metal or metalloid to those atoms.", "The remaining notes are on the crystal's structure and ground state.", "The gap of an oxide of Zn, Cd, In or tetravalent Sn in r²SCAN is often half the real one."], "caution": "The crystal's structure or ground state is in some doubt; see the notes after the results.", "structure": {"cell": {"a": 6.984, "b": 6.954, "c": 6.889, "alpha": 61.36, "beta": 90.02, "gamma": 75.17}, "sites": [["Cd", "2i", 0.1542, 0.0429, 0.1408], ["Cd", "2i", 0.2714, 0.5002, 0.1608], ["Cd", "2i", 0.3184, 0.9915, 0.6563], ["S", "2i", 0.2147, 0.5336, 0.6615], ["O", "2i", 0.0963, 0.7672, 0.4915], ["O", "2i", 0.0836, 0.4257, 0.8245], ["O", "2i", 0.1807, 0.865, 0.9506], ["O", "2i", 0.343, 0.136, 0.3023], ["O", "2i", 0.2993, 0.393, 0.5578], ["O", "2i", 0.3795, 0.5479, 0.7869]], "relaxed_in": "r²SCAN", "starting_structure": "a calculated one from the Open Quantum Materials Database"}, "values": {"mean_charges_e": {"Cd": 1.33, "S": 4.07, "O": -1.35}, "charges_of_unlike_sites_e": {"Cd1": 1.31, "Cd2": 1.37, "Cd3": 1.32, "O1": -1.42, "O2": -1.42, "O3": -1.2, "O4": -1.19, "O5": -1.42, "O6": -1.42}, "mean_basin_volumes_Å3": {"Cd": 16.3, "S": 3.6, "O": 14.6}}, "ground_state": {"method": "r²SCAN", "program": "our DFT code", "energy_above_hull_meV_per_atom": 0, "magnetic_order": "none"}, "notes_on_the_results": {"notes": ["The remaining notes are on the crystal's structure and ground state.", "The crystal's relaxation moved far from the starting structure."]}, "run_times": {"this_property": ["Our DFT code, r²SCAN single point with Bader charges (20 atoms, 180 k-points): 43 s on 16 vCPUs (Intel Xeon)."]}}